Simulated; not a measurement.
{"reaction": "TaF4(OEt) → TaF3(OEt) + F", "what": "Loss of F from ethoxotetrafluorotantalum as a radical, in the gas", "ligands": {"OEt": "ethoxo"}, "about": "Each species is calculated as one uncharged molecule in vacuum, in its lowest form found, whatever its form in a real solid, liquid or vapour. Molecules are chosen to fill series, and some have never been made.", "series": ["Loss of F from TaF4Z as a radical, in the gas"], "method": {"program": "The DFT code, in Gaussian basis sets, with all electrons and scalar relativity (X2C).", "structures": "Shapes, conformers and spins were searched with the learned potential OrbMol-v2. The lowest few of each spin were then relaxed in PBE0-D3(BJ), which also gave the harmonic vibrations. That used x2c-TZVPPall on C and H, and the energies' basis on other atoms.", "energies": "Single points on those structures, each with a search for lower electronic states, in x2c-TZVPPall (quadruple zeta from K on) with added diffuse functions, and with no counterpoise correction. Open shells are unrestricted, and so is a singlet where that lowers it. Each species has the spin that is lowest in ωB97M-V, which is the main method. ωB97M(2) is a double hybrid. Its second-order term can fail badly for a partly filled d shell, above all in the first row.", "CCSD(T)": "On restricted Hartree–Fock orbitals, in x2c-TZVPPall, plus MP2's change on going to x2c-QZVPPall with added diffuse functions. Hf to Hg instead have cc-pwCVTZ-PP and cc-pwCVQZ-PP, with core potentials. The valence is correlated, with any shells just under it, and the rest is frozen. It isn't extrapolated to a complete basis.", "thermal_terms": "An ideal gas at 1 bar, of rigid rotors with PBE0-D3(BJ)'s unscaled harmonic vibrations. The entropy of modes under about 100 cm⁻¹ is damped by Grimme's formula. Only one conformer counts, so entropies and free energies of floppy molecules are rough. All the methods share these terms, and the spin–orbit shift.", "charges_and_bond_orders": "Intrinsic charges and spin populations come from the DFT code's own form of intrinsic atomic orbitals, and bond orders are Wiberg–Mayer indices in similar orbitals.", "spin_orbit_coupling": "Its shift is that of self-consistent two-component PBE0, in a triple-zeta basis with spin–orbit core potentials on heavy atoms. A light degenerate radical has its first-order lowering instead, and a free F, Cl or Br atom has its hydride's shift plus that lowering (an atom's from the DFT code's built-in PBE atom)."}, "check_against_measurements": "On 30 measured transition metals' bond enthalpies (nearly all to F, Cl or methyl, and none of them to Zr or Hf), ωB97M-V is off by a mean of 18 kJ/mol (4.8%), and passes the marks that were set beforehand. Its changes between like molecules are 23% off, and 47 of the 49 clear ones have the right sign. The other methods' mean errors are PBE0-D3(BJ) 3.7%, r²SCAN-D4 6.2%, ωB97M(2) 5.3%, CCSD(T) 3.8% on 25. CCSD(T)'s leaves out 1 case with a free Cu atom or opposed spins, withheld by a rule made after this check showed that such values can be far off.", "check_of_the_search": "Of 139 random reactions that were searched again, with 2.5 times the effort and other random starts, 0 of 263 species and 2 of 32 saddles came out over 4 kJ/mol lower. The largest fall in a barrier was 41 kJ/mol (13%). The reaction enthalpies moved by a mean of 0.1 kJ/mol (0.04%). That leaves out 1 whose repeat hadn't ended.", "products_less_reactants": {"enthalpy_at_298_K_kJ_per_mol": {"ωB97M-V": 580.7, "PBE0-D3(BJ)": 569.7, "r²SCAN-D4": 589.0, "ωB97M(2)": 583.0, "CCSD(T)": 589.7}, "agreement": "The 5 values agree on its sign. They span 20 kJ/mol, or 3% of ωB97M-V's.", "its_parts_kJ_per_mol": {"ωB97M-V electronic energy": 587.2, "spin–orbit shift": -2.8, "PBE0-D3(BJ) zero-point energy": -7.0, "heating to 298 K": 3.3}, "PBE0-D3(BJ)_entropy_at_298_K_J_per_mol_K": 138, "ωB97M-V_Gibbs_energy_at_1_bar_kJ_per_mol": {"298 K": 540, "500 K": 511, "700 K": 482}, "D3(BJ)_dispersion's_part_of_PBE0's_value_kJ_per_mol": 2.6}, "the_broken_bond_in_PBE0-D3(BJ)": {"ligand": "F", "distances_Å": {"Ta–F": 1.89}, "bond_order": 0.76, "relaxed_force_constant_N_per_m": 405, "ligand's_intrinsic_charge_e": -0.51, "ligand's_Bader_charge_e": -0.69, "electronic_energy_to_part_the_unrelaxed_fragments_kJ_per_mol": 687, "their_relaxation_afterwards_kJ_per_mol": {"the rest": -111, "the ligand": 0}}, "ceilings_on_the_rate": {"method": "A rough ceiling, as no path was searched: the equilibrium constant, times the rate at which the two products would rejoin if every collision of hard spheres 5 Å across did so, and at most kT/h. A barrier to rejoining, a change of spin or the need to line up makes the real rate lower, perhaps by powers of ten. It's the forward rate alone, in the high-pressure limit, so a small molecule at a reactor's pressure can be far slower, and a surface far faster. The rates aren't checked against measurements, and an error of 10 kJ/mol changes one 8-fold at 300 °C. The methods share their entropies, whose error can be tenfold too, and isn't in the spread.", "200 °C": {"log10_of_the_rate_per_s": {"ωB97M-V": -46.9, "PBE0-D3(BJ)": -45.7, "r²SCAN-D4": -47.8, "ωB97M(2)": -47.1, "CCSD(T)": -47.9}, "spread_across_methods_in_powers_of_ten": 2.2, "in_ωB97M-V": {"set_by": "the products' parting", "ΔH_kJ_per_mol": 581, "log10_of_the_prefactor_of_exp(−ΔH/RT)_per_s": 17.3}}, "300 °C": {"log10_of_the_rate_per_s": {"ωB97M-V": -35.7, "PBE0-D3(BJ)": -34.7, "r²SCAN-D4": -36.5, "ωB97M(2)": -35.9, "CCSD(T)": -36.5}, "spread_across_methods_in_powers_of_ten": 1.8, "in_ωB97M-V": {"set_by": "the products' parting", "ΔH_kJ_per_mol": 581, "log10_of_the_prefactor_of_exp(−ΔH/RT)_per_s": 17.3}}, "400 °C": {"log10_of_the_rate_per_s": {"ωB97M-V": -27.8, "PBE0-D3(BJ)": -27.0, "r²SCAN-D4": -28.5, "ωB97M(2)": -28.0, "CCSD(T)": -28.5}, "spread_across_methods_in_powers_of_ten": 1.6, "in_ωB97M-V": {"set_by": "the products' parting", "ΔH_kJ_per_mol": 581, "log10_of_the_prefactor_of_exp(−ΔH/RT)_per_s": 17.2}}}, "species": [{"species": "TaF4(OEt)", "name": "ethoxotetrafluorotantalum", "formula": "C2H5F4OTa", "spin": "singlet", "starts_relaxed": {"by the learned potential": 32, "by DFT, until clearly higher": 4}, "in_PBE0-D3(BJ)": {"bonds_to_the_centre": [{"ligand": "F", "count": 2, "distances_Å": {"Ta–F": 1.881}, "bond_order": 0.78, "relaxed_force_constant_N_per_m": 429, "ligand's_intrinsic_charge_e": -0.49}, {"ligand": "F", "count": 2, "distances_Å": {"Ta–F": 1.859}, "bond_order": 0.81, "relaxed_force_constant_N_per_m": 447, "ligand's_intrinsic_charge_e": -0.47}, {"ligand": "OEt", "count": 1, "distances_Å": {"Ta–O": 1.832}, "bond_order": 1.13, "relaxed_force_constant_N_per_m": 439, "ligand's_intrinsic_charge_e": -0.23}], "angles_degrees": {"F–Ta–F": [88, 89, 128, 172], "F–Ta–O": [92, 96, 116]}, "centre's_charge_e": {"intrinsic": 2.16, "Bader": 3.19}, "dipole_moment_D": 3.86, "highest_filled_level_eV": -9.77, "orbital_gap_eV": 8.01, "zero_point_energy_kJ_per_mol": 208.3, "entropy_at_298_K_J_per_mol_K": 442, "strongest_harmonic_infrared_bands_[cm⁻¹,km/mol]": [[633, 91], [646, 196], [686, 180], [709, 101], [1144, 378]], "atoms_Å": "Ta 0.000 0.000 0.000; F 0.524 -1.174 -1.373; F -0.276 1.207 1.427; F 0.891 1.371 -0.883; F 0.702 -1.192 1.240; C -3.581 1.350 -0.957; C -3.076 0.357 0.056; O -1.798 -0.138 -0.324; H -4.572 1.699 -0.663; H -3.654 0.895 -1.945; H -2.919 2.216 -1.016; H -2.980 0.809 1.047; H -3.738 -0.509 0.131"}}, {"species": "TaF3(OEt)", "name": "ethoxotrifluorotantalum", "formula": "C2H5F3OTa", "spin": "doublet", "⟨S²⟩_in_ωB97M-V": 0.751, "starts_relaxed": {"by the learned potential": 24, "by DFT, until clearly higher": 3}, "in_PBE0-D3(BJ)": {"bonds_to_the_centre": [{"ligand": "F", "count": 3, "distances_Å": {"Ta–F": 1.87}, "bond_order": 0.82, "relaxed_force_constant_N_per_m": 440, "ligand's_intrinsic_charge_e": -0.49}, {"ligand": "OEt", "count": 1, "distances_Å": {"Ta–O": 1.846}, "bond_order": 1.12, "relaxed_force_constant_N_per_m": 493, "ligand's_intrinsic_charge_e": -0.27}], "angles_degrees": {"F–Ta–F": [94, 140], "F–Ta–O": [99, 142]}, "centre's_charge_e": {"intrinsic": 1.74, "Bader": 2.63}, "centre's_intrinsic_spin_population": 0.97, "dipole_moment_D": 3.86, "highest_filled_level_eV": -5.85, "orbital_gap_eV": 3.78, "zero_point_energy_kJ_per_mol": 201.3, "entropy_at_298_K_J_per_mol_K": 421, "strongest_harmonic_infrared_bands_[cm⁻¹,km/mol]": [[647, 100], [658, 192], [680, 99], [1192, 399], [3052, 46]], "atoms_Å": "Ta 0.000 0.000 0.000; F -0.597 1.558 0.845; F -0.656 -1.379 -1.079; F 0.796 0.920 -1.427; C 2.729 -1.446 2.037; C 1.280 -1.611 2.423; O 0.416 -0.991 1.501; H 3.368 -1.941 2.771; H 3.007 -0.391 2.001; H 2.926 -1.891 1.060; H 1.084 -1.171 3.405; H 1.006 -2.668 2.470"}}, {"species": "F", "name": "fluorine atom", "formula": "F", "smiles": "[F]", "spin": "doublet", "⟨S²⟩_in_ωB97M-V": 0.752}], "run_times": ["search over shapes, conformers and spins, with the learned potential OrbMol-v2, 2 runs (12 to 13 atoms): 58 s each on 4 vCPUs (AMD EPYC).", "PBE0-D3(BJ) relaxations and vibrations, in the DFT code, 2 runs (12 to 13 atoms): 424 to 971 s each on 8 vCPUs (AMD EPYC, Intel Xeon).", "single points in four functionals, with PBE0's charges and bond orders, in the DFT code, 2 runs (12 to 13 atoms): 124 to 241 s each on 8 vCPUs (AMD EPYC, Intel Xeon).", "PBE0-D3(BJ) relaxations and vibrations, in the DFT code (1 atoms): 4 s on 4 vCPUs (AMD EPYC).", "single points in four functionals, with PBE0's charges and bond orders, in the DFT code (1 atoms): 3 s on 4 vCPUs (AMD EPYC).", "PBE0 single points without and with spin–orbit coupling, in the DFT code, 3 runs (2 to 13 atoms): 3 to 109 s each on 4 vCPUs (AMD EPYC).", "CCSD(T) in a triple-zeta basis, and MP2 in a quadruple-zeta one, in the DFT code (13 atoms): 400 s on 16 vCPUs (Intel Xeon).", "CCSD(T) in a triple-zeta basis, and MP2 in a quadruple-zeta one, in the DFT code, in which at least one calculation stopped for want of memory (12 atoms): 170 s on 16 vCPUs (AMD EPYC).", "CCSD(T) in a triple-zeta basis, and MP2 in a quadruple-zeta one, in the DFT code (12 atoms): 741 s on 32 vCPUs (AMD EPYC).", "CCSD(T) in a triple-zeta basis, and MP2 in a quadruple-zeta one, in the DFT code (1 atoms): 4 s on 4 vCPUs (AMD EPYC).", "PBE0-D3(BJ) single points of the two unrelaxed fragments, in the DFT code (12 atoms): 40 s on 4 vCPUs (AMD EPYC)."]}